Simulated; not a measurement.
{"formula": "Cs2HgSe2", "space_group": "Pbam", "property": "a U for most anions' p and metals' d shells, and the gap", "method": {"name": "ACBN0, starting from the crystal as relaxed in r²SCAN+rVV10", "program": "Octopus 16.4; Quantum ESPRESSO 7.5", "run_in": "PBEsol+U by ACBN0", "as_run": ["Octopus calculated a U, less its J, for each shell below, from its own orbitals and occupations by ACBN0, self-consistently in PBEsol, without spin or spin–orbit coupling and with no atom moved."], "by_quantity": ["band gap: PBEsol with ACBN0's U's"], "in_general": "ACBN0 gives most anions' p shells and most metals' filled or filling d shells a U, from their Hartree–Fock energy, self-consistently in PBEsol without spin–orbit coupling. Its orbitals aren't orthogonalised, which can change gaps by 1 eV. A magnet starts from its ground state's order, and its orbitals' states aren't searched. On 67 crystals, four magnetic, our tests missed measured gaps by 0.5 eV on average, and by up to 2.4. Octopus calculates the U's and the bands, and Quantum ESPRESSO checks the gap with the same U's. Our own scripts read the gaps from them."}, "notes": ["Octopus calculated a U, less its J, for each shell below, from its own orbitals and occupations by ACBN0, self-consistently in PBEsol, without spin or spin–orbit coupling and with no atom moved.", "Hubbard U: Hg 5d 10.70 and Se 4p 3.64 eV. No other shell gets one. A state counts towards a U by its share on that shell, so the U is smaller, often by half, where the shell's band mixes with another.", "The band edges were sought on the k-mesh, and at the ground state's own edges and nearest valleys."], "values": {"band_gap_by_ACBN0_in_eV": 2.83, "mean_U_of_the_most_electronegative_anion's_p_shell_by_ACBN0_in_eV": 3.6}, "structure": {"cell": {"a": 8.221, "b": 10.265, "c": 4.734}, "sites": [["Cs", "4g", 0.1057, 0.3314, 0], ["Hg", "2b", 0, 0, 0.5], ["Se", "4h", 0.2282, 0.5933, 0.5]], "relaxed_in": "r²SCAN+rVV10", "starting_structure": "a measured one from the Crystallography Open Database"}, "notes_on_the_results": {"notes": ["Band gap: those U's give 2.83 eV (Quantum ESPRESSO, which checks it, gives 2.81 eV). It is indirect, and the least direct one is 2.87 eV. In plain PBEsol, on the same structure, the gap is 1.88 eV."]}, "run_times": {"this_calculation": ["Octopus, PBEsol ACBN0 self-consistent DFT+U ground state with a second run without U (10 atoms, 16 k-points, 28×48×60 real-space grid): 18 min on 16 vCPUs (AMD EPYC)."]}}